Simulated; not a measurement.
{"formula": "SrCuGa2Si", "space_group": "Imm2", "property": "relaxed structure and formation energy", "method": {"name": "r²SCAN", "program": "dft", "known_error": "On alloys and other crystals with few anions or none in our tests, it missed measured formation enthalpies by 0.05 eV per atom and volumes by 1.5% on average. Its competing phases and elements may have used any of our builds. Put on one zero, their energies agreed within 0.13 meV per atom in nine of ten, but about one magnetic run in fifty ended in another state."}, "notes": ["A learned potential took the relaxation's first steps, and DFT finished it. No distortion of lower symmetry was looked for, except any that an order of spins or orbitals brings, so the crystal may be unstable against one.", "The hull is built from a list of measured and predicted phases of these elements, in the same method. Most of those were relaxed by a learned potential and then loosely by DFT, which in a few left the potential's cell as it was.", "In our tests the cohesive energies of 22 transition metals missed by 0.4 eV per atom on average, and a compound carries its elements' errors in proportion.", "The states at the Fermi level are averaged over about 0.1 eV.", "A label such as Ga1 counts that element's sites, in the structure's order.", "The formation energy is relative to fcc Sr (ferromagnetic in r²SCAN, unlike the real metal; the moments lower that metal by about 8 meV per Sr atom), fcc Cu, α-Ga and diamond Si.", "Our list of phases has no other structure of this formula, so none was compared."], "structure": {"cell": {"a": 4.182, "b": 4.258, "c": 10.597}, "sites": [["Sr", "2a", 0, 0, 0], ["Cu", "2b", 0, 0.5, 0.2589], ["Ga", "2a", 0, 0, 0.6185], ["Ga", "2b", 0, 0.5, 0.7492], ["Si", "2a", 0, 0, 0.3813]], "relaxed_in": "r²SCAN", "before_relaxation": {"source": "a calculated one from the Alexandria database", "space_group": "Imm2", "cell": {"a": 4.243, "b": 4.302, "c": 10.629}, "sites": [["Sr", "2a", 0, 0, 0], ["Cu", "2b", 0, 0.5, 0.2604], ["Ga", "2a", 0, 0, 0.6187], ["Ga", "2b", 0, 0.5, 0.7504], ["Si", "2a", 0, 0, 0.382]]}}, "values": {"formation_energy_eV_per_atom": -0.394, "energy_above_hull_meV_per_atom": 41, "cohesive_energy_eV_per_atom": 3.6, "band_gap_eV": 0.0, "states_at_fermi_level_per_eV_per_atom": 0.22, "unenhanced_sommerfeld_coefficient_mJ_per_K2_per_mol_of_atoms": 0.52, "density_g_per_cm3": 5.61, "volume_Å3_per_atom": 18.87, "magnetic_order": "none", "dimensions_of_bonding": 3, "is_polar": true, "nearest_neighbours_Å": {"Cu–Si": 2.49, "Ga–Si": 2.51, "Sr–Ga": 3.24}, "neighbours": {"Sr": "8 Ga (4 at 3.24, 2 at 3.37 and 2 at 3.41 Å), 4 Si at 3.24 Å and 4 Cu (2 at 3.30 and 2 at 3.47 Å)", "Cu": "2 Si at 2.49 Å, 6 Ga (2 at 2.57 and 4 at 2.99 Å) and 4 Sr (2 at 3.30 and 2 at 3.47 Å)", "Ga1": "1 Si at 2.51 Å, 2 Ga at 2.54 Å, 2 Cu at 2.57 Å and 4 Sr at 3.24 Å", "Ga2": "2 Si at 2.52 Å, 2 Ga at 2.54 Å, 4 Cu at 2.99 Å and 4 Sr (2 at 3.37 and 2 at 3.41 Å)", "Si": "2 Cu at 2.49 Å, 3 Ga (1 at 2.51 and 2 at 2.52 Å) and 4 Sr at 3.24 Å"}, "lowest_mixture_of_other_formulas": [{"formula": "SrGa4", "space_group": "I4/mmm", "share_of_atoms": 0.5, "formation_energy_eV_per_atom": -0.479, "structure_is_from": "the Materials Project"}, {"formula": "SrCu9Si4", "space_group": "I4/mcm", "share_of_atoms": 0.247, "formation_energy_eV_per_atom": -0.243, "structure_is_from": "the Materials Project"}, {"formula": "Sr2CuSi3", "space_group": "Fmmm", "share_of_atoms": 0.247, "formation_energy_eV_per_atom": -0.549, "structure_is_from": "OQMD"}, {"formula": "Si", "share_of_atoms": 0.006}], "energy_above_that_mixture_meV_per_atom": 41}, "notes_on_the_results": {"notes": ["No moments survive from a start with parallel spins."]}, "run_times": {"relaxation_and_ground_state": ["The learned potential PET-MAD, first guess at the structure, which DFT may not use (5 atoms): 9 s on 4 vCPUs (AMD EPYC).", "r²SCAN single point, 4 runs (5 atoms): from 10 s (120 k-points, spin-polarised) to 20 s (960 k-points) on 4 vCPUs (AMD EPYC), summing to 54 s.", "r²SCAN relaxation (5 atoms, 432 k-points, 6 steps): 26 s on 4 vCPUs (AMD EPYC).", "r²SCAN relaxation (5 atoms, 960 k-points, 5 steps): 14 s on 16 vCPUs (AMD EPYC).", "r²SCAN single point with band energies (5 atoms, 480 k-points, bands at 363 k-points): 23 s on 4 vCPUs (AMD EPYC).", "Together these used 11 vCPU-minutes."]}}